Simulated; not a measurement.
{"formula": "Co2VS3", "space_group": "P2_1/m", "property": "effective masses", "method": {"name": "r²SCAN+rVV10 without spin–orbit coupling or phonons, as the bare bands' conductivity masses, averaged over each edge's carriers at 300 K", "program": "The DFT code and BoltzTraP2 26.3.1", "known_error": "We have no test on magnets or on bands as narrow as its electrons', whose masses depend strongly on the functional, and whose real carriers often hop as small polarons."}, "notes": ["A carrier's mass is the harmonic mean over directions.", "The distance to the next band is the least at one k-point, among the states within 0.1 eV of the edge.", "The moments are held in their order, which a real crystal may have lost at 300 K. Another order, even of nearly the same energy, can halve or double a heavy mass.", "Values are capped at 50 mₑ. A heavier mass is only rough, and the interpolation's noise can make it far too light.", "The remaining notes are on the crystal's structure and ground state.", "r²SCAN's large moments can open a gap in a chalcogenide or pnictide of Fe, Co or Ni that is really a metal, as FeSe is, though a real gap may also be over twice as wide.", "r²SCAN+rVV10 can choose the wrong magnetic order, or give one to a crystal that really has none.", "r²SCAN puts the magnetic metals Cr, Fe and Co too low in energy beside many of their compounds, so this crystal's energy above the hull may be too high."], "caution": "Some of these results are doubtful; see the notes after them.", "structure": {"cell": {"a": 6.545, "b": 3.435, "c": 9.134, "beta": 98.65}, "sites": [["Co", "2e", 0.0592, 0.25, 0.426], ["Co", "2e", 0.6285, 0.25, 0.0797], ["V", "2e", 0.2189, 0.25, 0.705], ["S", "2e", 0.5462, 0.25, 0.8327], ["S", "2e", 0.7261, 0.25, 0.4829], ["S", "2e", 0.9571, 0.25, 0.1797]], "relaxed_in": "r²SCAN+rVV10", "starting_structure": "a guess, made by putting other elements into a known structure and scaling its cell"}, "values": {"electron_mass_mₑ": 5.5, "electron_masses_by_direction_mₑ": {"along b": 2.2, "along [101]": 10, "at 19° from [10−1]": "over 50"}, "electron_mass_within_layers_mₑ": 3.7, "electron_density_of_states_mass_mₑ": 7.6, "effective_density_of_conduction_states_at_300_K_per_cm3": 5.3e+20, "distance_to_the_next_conduction_band_of_its_spin_eV": 0.23, "hole_mass_mₑ": 1.5, "hole_masses_by_direction_mₑ": {"along b": 0.61, "at 25° from the normal to the bc plane": 3.9, "at 7° from [10−1]": 11}, "hole_mass_within_layers_mₑ": 1.1, "hole_density_of_states_mass_mₑ": 3.1, "effective_density_of_valence_states_at_300_K_per_cm3": 1.4e+20, "distance_to_the_next_valence_band_of_its_spin_eV": 0.0}, "ground_state": {"method": "r²SCAN+rVV10", "program": "dft", "energy_above_hull_meV_per_atom": 139, "magnetic_order": "antiferromagnetic"}, "notes_on_the_results": {"notes": ["Electrons: 2.22 mₑ along b, 10.5 along [101] and 220 at 19° from [10−1], with a harmonic mean of 5.46. Within the layers the mass runs from 2.22 mₑ along b to 10.5 along [101], with a harmonic mean of 3.67. Their density-of-states mass, with all bands and valleys, is 7.65 mₑ. At the edge's own wavevector, the next band of its spin lies 0.43 eV higher. Among the states within 0.1 eV of the edge, that vertical distance falls to about 0.23 eV.", "HSE06 puts a band edge in another valley, so the masses may differ from these.", "The gap of these bands, 0.25 eV, is well under HSE06's, 0.89, but HSE06 can overstate the gaps of such compounds, so either may be the nearer.", "The real crystal may be a metal, without these band edges.", "The magnetic cell is twice as large as the crystal's primitive cell. That folds the bands, so the next band can be the same one, brought from another wavevector.", "The remaining notes are on the crystal's structure and ground state.", "Against the structure on which the magnetic orders were first compared, the lowest one's relaxation strains the crystal by up to 1.5% and shifts atoms by up to 0.08 Å."]}, "run_times": {"this_property": ["r²SCAN+rVV10 single point with band energies, 7 runs (24 atoms, 96 k-points, spin-polarised): from 17 s (bands at 1 k-point) to 88 s (bands at 320 k-points) on 16 vCPUs (AMD EPYC), summing to 7.2 min.", "BoltzTraP2, band interpolation and Boltzmann transport (24 atoms, 20 bands, 805 irreducible k-points): 35 s on 4 vCPUs (AMD EPYC).", "Together these used 1.9 vCPU-hours."]}}